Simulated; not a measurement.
{"formula": "BaZr2S4", "space_group": "Cmcm", "property": "optical response and colour of a metal", "method": {"name": "r²SCAN", "program": "dft", "known_error": "In our tests on 21 metals, its reflectance near 633 nm missed the measured one by 4 percentage points in the median, but by 19 to 28 in copper, TiN and AuAl₂, and in an earlier test by 38 in VN."}, "notes": ["The spectrum is that of independent particles, without local fields or spin–orbit coupling. The free electrons' damping isn't calculated, but taken as 0.1 eV. The transitions between bands are smeared by 0.1 eV, and their lifetimes, which would smooth peaks and dips, are left out.", "A reflectance is a flat surface's at normal incidence, and the colour is that of its mirror reflection in daylight. They and ε are means over polarisations. The film is free-standing and has that mean ε, and the sunlight is AM1.5G. The sphere is far smaller than the wavelength, and a value for a range is a mean over photon energy. The dip is the lowest clear local minimum from 390 to 750 nm, and its place is only rough.", "The lowest plasmon is taken as the first energy at which ε₁ rises through zero with an ε₂ under 2, or under 5 if that zero is sharp. The strongest peak of energy loss can lie far higher. Over 8 eV ε₁ often grazes zero, so the plasmon can be many eV wide, and another zero could have counted. Its energy hasn't been tested against measurement."], "values": {"unscreened_plasma_energy_of_free_electrons_eV": 1.82, "least_unscreened_plasma_energy_over_polarisations_eV": 0.97, "polarisation_of_plasmon_and_onset": "along a", "lowest_plasmon_eV": 12.95, "interband_onset_eV": null, "reflectance_percent": {"450 nm": 21, "550 nm": 24, "633 nm": 30, "650 nm": 28}, "permittivity_at_633_nm": {"ε1": 7.7, "ε2": 6.9}, "dip_in_reflectance": {"wavelength_nm": 440, "reflectance_percent": 21}, "interband_ε2": {"0.5 eV": 24, "0.75 eV": 12, "1 eV": 5.2, "1.25 eV": 3.6, "1.5 eV": 4.5, "2 eV": 7.6, "3 eV": 4.7, "5 eV": 7.1}, "colour_CIELAB": {"L*": 59, "a*": 5, "b*": 6, "C*": 8}, "sunlight_absorbed_by_an_opaque_piece_percent": 67, "daylight_through_a_10_nm_film_percent": 54, "width_of_hyperbolic_range_eV": 0.52, "absorption_of_a_small_sphere_in_water_um2_per_um3": {"400 to 700 nm": 12, "700 to 1350 nm": 11}, "mean_interband_ε2_from_800_to_2500_nm": 8.2}, "structure": {"cell": {"a": 3.92, "b": 12.433, "c": 13.018}, "sites": [["Ba", "4c", 0, 0.1167, 0.25], ["Zr", "8f", 0, 0.3782, 0.0594], ["S", "4a", 0, 0, 0], ["S", "4c", 0, 0.4241, 0.25], ["S", "8f", 0, 0.2621, 0.6056]], "relaxed_in": "r²SCAN", "starting_structure": "a calculated one from the Alexandria database"}, "ground_state": {"method": "r²SCAN", "program": "dft", "energy_above_hull_meV_per_atom": 67, "magnetic_order": "none"}, "notes_on_the_results": {"notes": ["The free electrons' plasma energy is 1.82 eV (2.5 along a, 1.0 along b and 1.7 along c). The plasmon is given for light polarised along a, where the crystal conducts best. That polarisation's ε₁ first rises through zero at 1.56 eV, but with an ε₂ of 3.0 that is too damped to count as a plasmon. With such a loss a zero counts only if its width is under a fifth of its energy, and this one's width is 0.51 eV. The lowest zero that is sharp, or has little loss, is the plasmon at 12.95 eV.", "Up to 8 eV, the mean ε₂ of the transitions between bands has local peaks of 8.2 at 2.1 eV and 7.9 at 5.4 eV. For light polarised along a, the ε₂ of the transitions between bands is already over 1 at 0.3 eV, the lowest energy that is looked at, so no onset is given. A clear window, in which it stays under 1 just above the plasmon, is looked for only where the plasmon lies under 5 eV.", "At 633 nm, by axis, ε is 2.7 + 4.3i along a, 11 + 10i along b and 9.5 + 5.9i along c. Depending on the polarisation, it reflects 21% along a, 38% along b and 31% along c, a contrast of 17 points.", "Between 0.5 and 5 eV, a small sphere of it in water absorbs with its most prominent peak at 1.36 eV, where its cross-section for each volume is 16 μm² per μm³ and ε is −2.8 + 3.5i for the polarisation that absorbs most. By 5 eV that cross-section has risen further, to 35. The sphere's plasmon needs ε₁ near −3.5 and a small ε₂.", "From 0.79 eV to 1.31 eV the crystal is hyperbolic: ε₁ is negative for one polarisation and positive for another, and in both larger in size than ε₂. The loss matters least at 1.04 eV, where ε is −11 + 7.7i along a, 8.9 + 5.1i along b and −0.52 + 2.3i along c. Its lower end is set by the positive ε₁, and just beyond it ε is 7.0 + 7.0i along b. Its upper end is set by the negative ε₁, and just beyond it ε is −3.6 + 3.7i along a."]}, "run_times": {"this_property": ["r²SCAN single point with independent-particle optics (14 atoms, 192 k-points, 178 bands, k·p interpolation between the k-points): 2.7 min on 4 vCPUs (AMD EPYC)."]}}